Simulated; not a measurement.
{"formula": "InGaSb2", "space_group": "R3m", "property": "electron–phonon coupling and superconductivity", "method": {"name": "An attempt at harmonic phonons and their coupling to the electrons by linear response in PBEsol, with spin–orbit coupling, and then at the isotropic Eliashberg equations, with an assumed μ* of 0.13, the conventional value (arXiv:cond-mat/9604124), which we take at the phonons' root mean square energy", "program": "dft"}, "notes": ["The second relaxation and the linear response have no dispersion forces.", "The second relaxation has no spin–orbit coupling.", "It's in PBEsol since we don't run r²SCAN's linear response with spin–orbit coupling."], "caution": "Some of these results are doubtful; see the notes after them.", "values": {"electron_phonon_coupling_lambda": null, "superconducting_temperature_K": null}, "structure": {"cell": {"a": 4.463, "c": 21.955}, "sites": [["In", "3a", 0, 0, 0], ["Ga", "3a", 0, 0, 0.4992], ["Sb", "3a", 0, 0, 0.1284], ["Sb", "3a", 0, 0, 0.6195]], "relaxed_in": "r²SCAN+rVV10", "starting_structure": "a calculated one from the Alexandria database"}, "ground_state": {"method": "r²SCAN+rVV10", "program": "dft", "energy_above_hull_meV_per_atom": 24, "magnetic_order": "none"}, "notes_on_the_results": {"notes": ["No value is given. It is a semimetal or a poor metal, with a plasma energy of 0.3 eV in PBEsol, whose few carriers depend too much on the functional and the mesh.", "The run's numbers follow all the same. They may be far off.", "The DFT code relaxed the crystal again in PBEsol, where its volume is the same. Linear response gave its harmonic phonons and their coupling to the electrons, with spin–orbit coupling, on a mesh that stands for a supercell 13 Å wide. The electrons' smearing of 0.4 eV, with which the phonons were calculated, can hide a weak charge-density wave. For the sums over the Fermi surface, the phonons and their coupling were interpolated onto a much denser mesh.", "Coupling: λ = 0.03, with 0.02 states per eV per atom at PBEsol's Fermi level. The phonons that couple have a logarithmic mean of 11.0 meV and a root mean square of 17.6 meV, so λ⟨ω²⟩ = 10 meV². That product goes inversely as the mass of the atoms that move, so it weighs light atoms most, and compares the strength of scattering only between crystals of like masses. The highest phonon is 25.8 meV.", "Phonons under 15.6 meV give half of λ. By wavevector, under 1% of the zone gives half. The three lowest of the 12 branches give 18%. By the atoms that move, In gives 0.01, Ga gives 0.01 and Sb gives 0.02.", "Transition: the isotropic Eliashberg equations give none down to 0.1 K with an assumed repulsion of μ* = 0.13, or even 0.10.", "The coupling makes the electrons 1 + λ = 1.03 times as heavy, and with that their heat capacity over the temperature is γ = 0.19 mJ/(mol K²) per formula unit. The bands alone give a plasma energy of E = 0.3 eV and a Fermi speed of v = 0.27 × 10⁶ m/s, in the mean over directions. With no isotropic transition, no gap, penetration depth or coherence length is given.", "With an eighth of the points on the mesh for the Fermi surface, λ comes out 11% lower. That is usually mostly the coarser mesh's own error, and no error bar. The full mesh's density of states is within 3% of the converged one. The phonons' own mesh wasn't refined. At q = (0, 0, 1.5) and q = (0.5, 0, 0.5) in the reciprocal axes of the cell that is given, where a distortion would double the primitive cell, the phonons are merely interpolated, so an instability there could be missed.", "The remaining notes are on the crystal's structure and ground state.", "Another structure of this formula, one from Alexandria in space group I-42d, lies 18 meV per atom below the crystal.", "The ground state's bands, in r²SCAN+rVV10, touch or overlap only slightly, and that functional can close a real gap."], "on_the_method": {"known_error": "In our tests on 11 heavy superconductors it gave 0.4 to 3.4 times the measured transition temperatures, and typically 0.8 times. Those runs had passed the checks that this one failed."}}, "run_times": {"this_property": ["PBEsol single point (4 atoms, 108 k-points): 5 s on 4 vCPUs (Intel Xeon).", "PBEsol relaxation (4 atoms, 338 k-points, 4 steps): 12 s on 4 vCPUs (Intel Xeon).", "PBEsol relaxation (4 atoms, 1,728 k-points, 5 steps): 15 s on 16 vCPUs (Intel Xeon).", "PBEsol+SOC DFPT electron–phonon coupling with its ground state, Boltzmann resistivity and Eliashberg equations (4 atoms, 432 k-points, 16-point q-mesh, 8,192-point fine k- and q-mesh): 72 min on 60 vCPUs (Intel Xeon).", "Together these used 72 vCPU-hours."]}}